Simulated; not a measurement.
{"formula": "ZrPtZn", "space_group": "Pnma", "property": "orbital make-up of the electronic states", "method": {"name": "r²SCAN, with Löwdin's projections of the states", "program": "our DFT code", "known_error": "In our tests on 61 crystals, our DFT code and VASP agreed within 0.05 eV on a centre and 1 point on a share nine times in ten, but another choice of orbitals often changes a share by 10 to 60% of itself, and typically moves a centre by 0.1 eV, or by 0.3 for an early metal's d and 0.7 for a metal's p."}, "notes": ["Our DFT code projects the states on free atoms' orbitals, made orthogonal by Löwdin's method, and our own script averages over energy, so counts and shares are approximate.", "A shell's centre is the mean energy of the middle 80% of its filled states, over all its element's atoms, and its marks are the means around their 10% and 90% points. Its count includes its share of the bonds, so a formally empty shell has one too.", "In our tests against measurement (in arXiv:1505.05245 and arXiv:2007.11150), r²SCAN put the d states of Zn and Cd 1.6 to 3.2 eV too high.", "Energies are from the Fermi level, and states are counted down to −12 eV, or −17 for Zr 4d and Zn 3d. A shell may have gaps between its marks, so its centre is a mean and needn't be a level. Weight in a distant band can pull a mark far out, and the centre too.", "Densities of states are of both spins, and are converged to about 5%, except beside narrow peaks and in dips. Those at the Fermi level are averaged over about 0.1 eV, so beside a steep edge they take in its tail.", "The rest of the states lies in shells that aren't named, such as most elements' outer s, or in no orbital, as between the atoms. Most metals' empty p shells aren't projected on, so their neighbours' counts and shares take in part of that weight.", "These states are calculated without spin–orbit coupling, which would split Pt 5d."], "caution": "The crystal's structure or ground state is in some doubt; see the notes after the results.", "values": {"filled_shells": {"Zr 4d": {"electrons_per_atom": 3.2, "centre_eV": -2.63, "lower_mark_eV": -5.8, "upper_mark_eV": -0.4}, "Pt 5d": {"electrons_per_atom": 9.0, "centre_eV": -4.09, "lower_mark_eV": -5.7, "upper_mark_eV": -2.9}, "Zn 3d": {"electrons_per_atom": 9.9, "centre_eV": -7.45, "lower_mark_eV": -7.7, "upper_mark_eV": -6.6}}, "states_at_the_fermi_level_per_eV_per_atom": 0.52, "mean_states_per_eV_per_atom_in_ranges_from_the_fermi_level": {"−1.5 to 0 eV": 0.51, "−0.3 to 0 eV": 0.48, "0 to 0.3 eV": 0.61, "0 to 1.5 eV": 0.61}, "shares_at_the_fermi_level_percent": {"Zr 4d": 62, "Pt 5d": 12, "Zn 3d": 1, "the rest": 26}, "states_at_the_fermi_level_per_eV_per_atom_of_its_element": {"Zr 4d": 0.97, "Pt 5d": 0.18, "Zn 3d": 0.012}}, "structure": {"cell": {"a": 6.502, "b": 4.229, "c": 7.601}, "sites": [["Zr", "4c", 0.0208, 0.25, 0.1874], ["Pt", "4c", 0.2431, 0.25, 0.8911], ["Zn", "4c", 0.1433, 0.25, 0.564]], "relaxed_in": "r²SCAN", "starting_structure": "a calculated one from the Alexandria database"}, "ground_state": {"method": "r²SCAN", "program": "our DFT code", "energy_above_hull_meV_per_atom": 38, "magnetic_order": "none"}, "notes_on_the_results": {"notes": ["Within 1.5 eV of the Fermi level the density of states, per eV and atom and averaged over about 0.1 eV, is highest (0.84) at the upper end of that range. Within 1.5 eV of the Fermi level it is lowest (0.28) at the lower end of that range.", "The remaining notes are on the crystal's structure and ground state.", "The crystal lies 38 meV per atom above another structure of this formula, one from Alexandria in space group Cmcm."]}, "run_times": {"this_property": ["Our DFT code, r²SCAN single point with density of states (12 atoms, 270 k-points, 1,440-point k-mesh for the density of states): 60 s on 16 vCPUs (Intel Xeon)."]}}